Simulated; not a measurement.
{"formula": "CsB5O8", "space_group": "Pnma", "property": "relaxed structure and formation energy", "method": {"name": "r²SCAN", "program": "dft", "known_error": "On oxides and halides in our tests, it missed measured formation enthalpies by 0.07 eV per atom and volumes by 1% on average. Its competing phases and elements may have used any of our builds. Put on one zero, their energies agreed within 0.13 meV per atom in nine of ten, but about one magnetic run in fifty ended in another state."}, "notes": ["A learned potential took the relaxation's first steps, and DFT finished it. No distortion of lower symmetry was looked for, except any that an order of spins or orbitals brings, so the crystal may be unstable against one.", "The hull is built from a list of measured and predicted phases of these elements, in the same method. Most of those were relaxed by a learned potential and then loosely by DFT, which in a few left the potential's cell as it was.", "A label such as B1 counts that element's sites, in the structure's order.", "The formation energy is relative to bcc Cs, α-rhombohedral B and O₂ molecules.", "A real form can lie above another if it is made at high pressure or temperature. DFT can also misrank two forms, as r²SCAN puts rutile above anatase, and hcp Co above bcc.", "The gap in r²SCAN is typically 20 to 30% too narrow, by our tests."], "values": {"formation_energy_eV_per_atom": -2.587, "energy_above_hull_meV_per_atom": 6, "cohesive_energy_eV_per_atom": 6.47, "band_gap_eV": 6.76, "gap_is_direct": true, "least_direct_gap_eV": 6.76, "density_g_per_cm3": 3.27, "volume_Å3_per_atom": 11.43, "magnetic_order": "none", "dimensions_of_bonding": 3, "is_polar": false, "nearest_neighbours_Å": {"B–O": 1.36, "Cs–O": 3.13}, "neighbours": {"Cs": "13 O at 3.13 to 3.54 Å [3 more O at 3.86 to 3.90 Å]", "B1 and B2": "4 O at 1.41 to 1.54 Å", "B3": "3 O (2 at 1.36 and 1 at 1.37 Å)", "O1": "3 B (1 at 1.48 and 2 at 1.53 Å) and 1 Cs at 3.42 Å", "O2": "3 B (1 at 1.50 and 2 at 1.54 Å)", "O3 and O4": "2 B at 1.36 to 1.44 Å (123 to 126° apart) and 2 Cs at 3.26 to 3.54 Å", "O5": "2 B at 1.36 and 1.43 Å (131° apart) and 2 Cs at 3.13 and 3.54 Å"}, "shortest_distances_of_other_pairs_Å": {"Cs–B": 3.54}, "lowest_mixture_of_other_formulas": [{"formula": "CsB9O14", "space_group": "P222_1", "share_of_atoms": 0.571, "formation_energy_eV_per_atom": -2.567}, {"formula": "CsB3O5", "space_group": "P2_12_12_1", "share_of_atoms": 0.429, "formation_energy_eV_per_atom": -2.592, "structure_is_from": "the Materials Project"}], "energy_above_that_mixture_meV_per_atom": -9}, "measured": ["Measured on CsB5O8 (Pbca): volume 14.02 Å³/atom (diffraction)."], "structure": {"cell": {"a": 7.957, "b": 9.616, "c": 8.368}, "sites": [["Cs", "4c", 0.0445, 0.25, 0.2113], ["B", "4c", 0.4125, 0.25, 0.8846], ["B", "8d", 0.229, 0.1373, 0.6511], ["B", "8d", 0.2485, 0.529, 0.4157], ["O", "4c", 0.0988, 0.25, 0.6171], ["O", "4c", 0.3488, 0.25, 0.7154], ["O", "8d", 0.1402, 0.6272, 0.4702], ["O", "8d", 0.1824, 0.0364, 0.7657], ["O", "8d", 0.206, 0.5836, 0.0048]], "relaxed_in": "r²SCAN", "before_relaxation": {"source": "a calculated one from the Materials Project", "space_group": "Pnma", "cell": {"a": 8.133, "b": 9.708, "c": 8.449}, "sites": [["Cs", "4c", 0.0393, 0.25, 0.21], ["B", "4c", 0.4127, 0.25, 0.8817], ["B", "8d", 0.2269, 0.1373, 0.6518], ["B", "8d", 0.2445, 0.5288, 0.4152], ["O", "4c", 0.0969, 0.25, 0.6228], ["O", "4c", 0.3466, 0.25, 0.713], ["O", "8d", 0.1381, 0.6277, 0.4679], ["O", "8d", 0.1849, 0.0358, 0.7665], ["O", "8d", 0.213, 0.5842, 0.004]]}}, "notes_on_the_results": {"notes": ["Through its 4 O, B1 shares corners with 6 B (B–O–B 123 to 133°). Through its 4 O, B2 shares an edge with 1 B, and corners with 4 B (B–O–B 123 to 133°). Through its 3 O, B3 shares corners with 3 B (B–O–B 123 to 131°). That count leaves out Cs.", "The crystal lies 6 meV per atom above another structure of this formula, one from the Materials Project in space group Pbca. That structure has a formation energy of −2.592 eV per atom and 12.8 Å³ per atom, and is listed with 112 atoms in its primitive cell. On its own mesh of k-points, that structure's gap is 6.7 eV in r²SCAN.", "The relaxed crystal is itself among the listed phases, one from the Materials Project, and the Materials Project or the COD lists a sample in its space group.", "No moments survive from a start with parallel spins.", "The band gap is direct, at Γ. The valence bands are as high at a point near k = (0, 0.17, 0), to within 0.01 eV. Here k is in the reciprocal axes of the conventional cell."]}, "run_times": {"relaxation_and_ground_state": ["The learned potential PET-MAD, first guess at the structure, which DFT may not use (56 atoms): 18 s on 4 vCPUs (Intel Xeon).", "r²SCAN single point, 2 runs (56 atoms): 13 s (3×3×3 k-mesh, spin-polarised) and 13 s (72 k-points) on 16 vCPUs (AMD EPYC).", "r²SCAN relaxation (56 atoms, 3×3×3 k-mesh, 7 steps): 9 s on 16 vCPUs (AMD EPYC).", "r²SCAN single point with band energies, 2 runs (56 atoms, 3×3×3 k-mesh): 7 s (bands at 4 k-points) and 19 s (bands at 42 k-points) on 16 vCPUs (AMD EPYC).", "Together these used 17 vCPU-minutes."]}}